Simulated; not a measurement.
{"formula": "YPtSn", "space_group": "Pnma", "property": "optical response and colour of a metal", "method": {"name": "r²SCAN", "program": "dft", "known_error": "In our tests on 21 metals, its reflectance near 633 nm missed the measured one by 4 percentage points in the median, but by 19 to 28 in copper, TiN and AuAl₂, and in an earlier test by 38 in VN."}, "notes": ["The spectrum is that of independent particles, without local fields or spin–orbit coupling. The free electrons' damping isn't calculated, but taken as 0.1 eV. The transitions between bands are smeared by 0.1 eV, and their lifetimes, which would smooth peaks and dips, are left out.", "A reflectance is a flat surface's at normal incidence, and the colour is that of its mirror reflection in daylight. They and ε are means over polarisations. The film is free-standing and has that mean ε, and the sunlight is AM1.5G. The sphere is far smaller than the wavelength, and a value for a range is a mean over photon energy.", "The lowest plasmon is taken as the first energy at which ε₁ rises through zero with an ε₂ under 2, or under 5 if that zero is sharp. The strongest peak of energy loss can lie far higher. Over 8 eV ε₁ often grazes zero, so the plasmon can be many eV wide, and another zero could have counted. Its energy hasn't been tested against measurement.", "The remaining notes are on the crystal's structure and ground state.", "A real form can lie above another if it is made at high pressure or temperature. DFT can also misrank two forms, as r²SCAN puts rutile above anatase, and hcp Co above bcc."], "structure": {"cell": {"a": 7.219, "b": 4.542, "c": 7.994}, "sites": [["Y", "4c", 0.0106, 0.25, 0.1966], ["Pt", "4c", 0.2854, 0.25, 0.91], ["Sn", "4c", 0.1787, 0.25, 0.585]], "relaxed_in": "r²SCAN", "starting_structure": "a calculated one from the Materials Project"}, "values": {"unscreened_plasma_energy_of_free_electrons_eV": 3.91, "least_unscreened_plasma_energy_over_polarisations_eV": 3.21, "polarisation_of_plasmon_and_onset": "along b", "lowest_plasmon_eV": 14.27, "interband_onset_eV": null, "reflectance_percent": {"450 nm": 40, "550 nm": 43, "633 nm": 46, "650 nm": 46}, "permittivity_at_633_nm": {"ε1": 0.89, "ε2": 13}, "interband_ε2": {"0.5 eV": 28, "0.75 eV": 23, "1 eV": 22, "1.25 eV": 21, "1.5 eV": 17, "2 eV": 12, "3 eV": 11, "5 eV": 9.1}, "colour_CIELAB": {"L*": 71, "a*": 2, "b*": 3, "C*": 3}, "sunlight_absorbed_by_an_opaque_piece_percent": 49, "daylight_through_a_10_nm_film_percent": 36, "width_of_hyperbolic_range_eV": 0.0, "absorption_of_a_small_sphere_in_water_um2_per_um3": {"400 to 700 nm": 16, "700 to 1350 nm": 7.9}, "mean_interband_ε2_from_800_to_2500_nm": 22}, "ground_state": {"method": "r²SCAN", "program": "dft", "energy_above_hull_meV_per_atom": 12, "magnetic_order": "none"}, "notes_on_the_results": {"notes": ["The free electrons' plasma energy is 3.91 eV (3.2 along a, 4.7 along b and 3.6 along c). The plasmon is given for light polarised along b, where the crystal conducts best. That polarisation's ε₁ first rises through zero at 1.64 eV, but with an ε₂ of 8.7 that is too damped to count as a plasmon. The lowest zero that is sharp, or has little loss, is the plasmon at 14.27 eV.", "For light polarised along b, the ε₂ of the transitions between bands is already over 1 at 0.3 eV, the lowest energy that is looked at, so no onset is given. A clear window, in which it stays under 1 just above the plasmon, is looked for only where the plasmon lies under 5 eV.", "At 633 nm, by axis, ε is −6.7 + 16i along a, 2.7 + 9.8i along b and 6.6 + 12i along c. Depending on the polarisation, it reflects 60% along a, 38% along b and 40% along c, a contrast of 22 points.", "The absorption of a small sphere of it in water has no strong, clear peak between 0.5 and 5 eV, but rises to 51 μm² per μm³ by 5 eV. The sphere's plasmon needs ε₁ near −3.5 and a small ε₂.", "From 4.55 eV to 5.65 eV, ε₁ is negative for one polarisation and positive for another, and that is the widest of several such stretches. But to count as hyperbolic it has to be larger in size than ε₂ in both, and no such range is 0.05 eV wide. Within that stretch it comes nearest at 5.28 eV, where ε is 0.57 + 7.6i along a, −0.93 + 8.6i along b and −0.59 + 8.5i along c.", "The remaining notes are on the crystal's structure and ground state.", "The crystal lies 12 meV per atom above another structure of this formula, one built by analogy with a form of TbPtSn, in space group P-62m."]}, "run_times": {"this_property": ["r²SCAN single point with independent-particle optics (12 atoms, 224 k-points, 115 empty bands): 43 min on 4 vCPUs (AMD EPYC)."]}}